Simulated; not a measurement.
{"formula": "C7H18N2O6", "space_group": "P2_1", "property": "refractive index and optical absorption", "method": {"name": "r²SCAN+rVV10 by independent particles, moved to HSE06's gap, without excitons, local fields, phonons or spin–orbit coupling", "program": "dft", "known_error": "In our tests on three crystals of molecules or rare-gas atoms the refractive index was 6 to 9% too high, partly because their relaxed cells are denser than the measured ones."}, "notes": ["The onsets rest on HSE06's gap, which is too narrow in such crystals, and leave out excitons, which lower a real edge and so take back much of that error, or reverse it. In our two tests, that gap lay 0.3 and 0.4 eV above the measured edge of absorption.", "Coordinates of k are in the reciprocal axes of the conventional cell.", "The remaining notes are on the crystal's structure and ground state.", "In a crystal of molecules, the gap in r²SCAN+rVV10 was typically 35 to 45% narrower than by G₀W₀ in our tests."], "caution": "Some of these results are doubtful; see the notes after them.", "values": {"refractive_index_at_long_wavelengths": 1.54, "electronic_permittivity": 2.36, "refractive_index_at_589_nm": 1.55, "refractive_index_at_589_nm_by_polarisation": {"at 9° from c": 1.52, "along b": 1.54, "nearly perpendicular to the bc plane": 1.59}, "birefringence_at_long_wavelengths": 0.071, "birefringence_at_589_nm": 0.076, "abbe_number": 66, "onset_of_direct_absorption_at_1_per_μm_eV": 5.49, "onset_above_band_gap_eV": 0.06, "onset_of_direct_absorption_at_10_per_μm_eV": 6.59, "direct_absorption_at_589_nm_per_μm": 0, "efficiency_of_an_ideal_solar_cell_0.5_μm_thick_by_direct_absorption_percent": 0.0}, "structure": {"cell": {"a": 8.117, "b": 7.088, "c": 9.641, "beta": 103.27}, "sites": [["C", "2a", 0.1142, 0, 0.1558], ["C", "2a", 0.1323, 0.8254, 0.2482], ["C", "2a", 0.2042, 0.1974, 0.3676], ["C", "2a", 0.2208, 0.0245, 0.4613], ["C", "2a", 0.239, 0.3144, 0.1356], ["C", "2a", 0.3133, 0.5615, 0.6237], ["C", "2a", 0.3577, 0.4086, 0.7429], ["H", "2a", -0.0187, 0.9161, 0.3851], ["H", "2a", -0.0126, 0.0613, 0.1394], ["H", "2a", 0.0391, 0.7197, 0.2004], ["H", "2a", 0.0781, 0.2604, 0.347], ["H", "2a", 0.1275, 0.7496, 0.4564], ["H", "2a", 0.1186, 0.3876, 0.1239], ["H", "2a", 0.1409, 0.9678, 0.0524], ["H", "2a", 0.1873, 0.0588, 0.5614], ["H", "2a", 0.2096, 0.0471, 0.8021], ["H", "2a", 0.2278, 0.8412, 0.8629], ["H", "2a", 0.2592, 0.766, 0.2622], ["H", "2a", 0.2583, 0.2697, 0.0323], ["H", "2a", 0.2984, 0.3016, 0.4155], ["H", "2a", 0.3431, 0.4048, 0.1879], ["H", "2a", 0.3495, 0.9693, 0.4845], ["H", "2a", 0.3591, 0.0864, 0.2438], ["H", "2a", 0.422, 0.5923, 0.9488], ["H", "2a", 0.4144, 0.7547, 0.057], ["O", "2a", 0.1456, 0.9345, 0.814], ["O", "2a", 0.1595, 0.5674, 0.5567], ["O", "2a", 0.2485, 0.2889, 0.7512], ["O", "2a", 0.3439, 0.672, 0.9845], ["O", "2a", 0.4294, 0.6631, 0.6025], ["O", "2a", 0.5042, 0.4225, 0.8243], ["N", "2a", 0.1057, 0.8724, 0.391], ["N", "2a", 0.238, 0.1458, 0.2265]], "relaxed_in": "r²SCAN+rVV10", "starting_structure": "a measured one from the Crystallography Open Database"}, "ground_state": {"method": "r²SCAN+rVV10", "program": "dft", "energy_above_hull_meV_per_atom": 115, "magnetic_order": "none"}, "notes_on_the_results": {"notes": ["Every transition is moved up by 1.36 eV, which makes the least direct gap 5.46 eV, as in HSE06. The band gap in HSE06 is 5.43 eV, and without phonons nothing is absorbed between the two.", "The transition across r²SCAN+rVV10's least direct gap, at the zone-boundary point k = (0.5, 0, −0.5), is forbidden or nearly so: its Kane energy 2|p|²/m is under 0.01 eV. The first transition at that point whose mean Kane energy is 1 eV or more lies 1.46 eV higher.", "Some polarisation reaches 1 per μm at 5.47 eV, but from 5.91 to 6.49 eV none does, and only at 6.69 eV do they all. The first polarisation lies at 33° from c and the last nearly perpendicular to the ab plane, 42° apart. In between, the strongest absorption falls back to 0.00 per μm, at 6.19 eV.", "Up to 12 eV, the mean ε₂, smoothed by 0.1 eV, has peaks of 1.8 at 7.0 eV and 1.5 at 10.3 eV.", "A weaker band lies below the main absorption, and the onset at 1 per μm may be either's."]}, "run_times": {"this_property": ["HSE06 single point with band energies (66 atoms, 12 k-points, bands at 6 k-points): 69 s on 16 vCPUs (Intel Xeon).", "r²SCAN+rVV10 single point with independent-particle optics (66 atoms, 36 k-points, 18-point k-mesh for the optics, 235 bands, k·p interpolation between the k-points): 1.7 min on 16 vCPUs (Intel Xeon).", "r²SCAN+rVV10 single point with independent-particle optics (66 atoms, 36 k-points, 1 k-point for the optics, 94 empty bands): 52 s on 16 vCPUs (Intel Xeon).", "Together these used 59 vCPU-minutes."]}}